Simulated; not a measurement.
{"formula": "SrPd3Ga2", "space_group": "P6/mmm", "property": "plasma frequency and Fermi velocity", "method": {"name": "r²SCAN", "program": "The DFT code and BoltzTraP2 26.3.1", "known_error": "In our tests on 28 metals, its plasma frequencies missed the measured ones by 13% in the median and were mostly too high, most of all in the magnets Fe and FeSn, at 1.7 and 2.6 times the measured."}, "notes": ["BoltzTraP2 interpolated the bands from 360 irreducible k-points. The sums over the Fermi surface are at 300 K, without spin–orbit coupling. The plasma frequency is Drude's, unscreened. All electrons are taken to have one mean free path λ, which isn't calculated. Correlations that make electrons heavier are left out."], "structure": {"cell": {"a": 5.694, "c": 3.941}, "sites": [["Sr", "1a", 0, 0, 0], ["Pd", "3g", 0.5, 0, 0.5], ["Ga", "2c", "1/3", "2/3", 0]], "relaxed_in": "r²SCAN", "starting_structure": "a calculated one from the Open Quantum Materials Database"}, "values": {"plasma_frequency_eV": 4.9, "rms_fermi_velocity_1e5_m_per_s": 9.62, "resistivity_times_mean_free_path_1e-16_ohm_m2": 22.0, "lowest_plasma_frequency_eV": 2.37, "highest_plasma_frequency_eV": 7.8, "resistivity_times_mean_free_path_along_best_axis_1e-16_ohm_m2": 9.38, "resistivity_times_mean_free_path_along_worst_axis_1e-16_ohm_m2": 67.6}, "ground_state": {"method": "r²SCAN", "program": "dft", "energy_above_hull_meV_per_atom": 0, "magnetic_order": "none"}, "notes_on_the_results": {"notes": ["The plasma frequency is 2.37 eV in the ab plane and 7.80 along c, with a root mean square of 4.90. On their own k-mesh, these sums have 0.18 states per eV and atom at the Fermi level.", "The resistivity times λ is 67.6 × 10⁻¹⁶ Ω m² in the ab plane and 9.38 along c, with a harmonic mean of 22.0."]}, "run_times": {"this_property": ["r²SCAN single point with band energies, 4 runs (6 atoms, 490 k-points): from 14 s (bands at 70 k-points) to 28 s (bands at 320 k-points) on 4 vCPUs (AMD EPYC), summing to 84 s.", "r²SCAN single point with band energies (6 atoms, 490 k-points, bands at 360 k-points): 7 s on 16 vCPUs (AMD EPYC).", "BoltzTraP2, band interpolation and Boltzmann transport, 3 runs (6 atoms): from 9 s (4 bands, 70 irreducible k-points) to 13 s (5 bands, 360 irreducible k-points) on 4 vCPUs (Intel Xeon), summing to 32 s.", "Together these used 9.6 vCPU-minutes."]}}